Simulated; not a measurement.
{"formula": "MgIn2O4", "space_group": "Fd-3m", "property": "relaxed structure and formation energy", "method": {"name": "r²SCAN", "program": "dft", "known_error": "On oxides and halides in our tests, it missed measured formation enthalpies by 0.07 eV per atom and volumes by 1% on average. Its competing phases and elements may have used any of our builds. Put on one zero, their energies agreed within 0.13 meV per atom in nine of ten, but about one magnetic run in fifty ended in another state."}, "notes": ["A learned potential took the relaxation's first steps, and DFT finished it. No distortion of lower symmetry was looked for, except any that an order of spins or orbitals brings, so the crystal may be unstable against one.", "The hull is built from a list of measured and predicted phases of these elements, in the same method. Most of those were relaxed by a learned potential and then loosely by DFT, which in a few left the potential's cell as it was.", "The formation energy is relative to hcp Mg, tetragonal In and O₂ molecules.", "The relaxed crystal is itself among the listed phases, one from the Materials Project.", "The gap in r²SCAN is typically 20 to 30% too narrow, by our tests."], "structure": {"origin_choice": 2, "cell": {"a": 8.944}, "sites": [["Mg", "8a", 0.125, 0.125, 0.125], ["In", "16d", 0.5, 0.5, 0.5], ["O", "32e", 0.2561, 0.2561, 0.2561]], "relaxed_in": "r²SCAN", "before_relaxation": {"source": "a calculated one from the Alexandria database", "space_group": "Fd-3m", "origin_choice": 2, "cell": {"a": 9.057}, "sites": [["Mg", "8a", 0.125, 0.125, 0.125], ["In", "16d", 0.5, 0.5, 0.5], ["O", "32e", 0.2559, 0.2559, 0.2559]]}}, "values": {"formation_energy_eV_per_atom": -2.133, "energy_above_hull_meV_per_atom": 39, "cohesive_energy_eV_per_atom": 4.69, "band_gap_eV": 2.6, "gap_is_direct": true, "least_direct_gap_eV": 2.6, "density_g_per_cm3": 5.9, "volume_Å3_per_atom": 12.78, "magnetic_order": "none", "dimensions_of_bonding": 3, "is_polar": false, "nearest_neighbours_Å": {"Mg–O": 2.03, "In–O": 2.18}, "neighbours": {"Mg": "4 O at 2.03 Å [MgO₄ tetrahedron]", "In": "6 O at 2.18 Å [InO₆ octahedron]", "O": "1 Mg at 2.03 Å and 3 In at 2.18 Å"}, "shortest_distances_of_other_pairs_Å": {"In–In": 3.16, "Mg–In": 3.71, "Mg–Mg": 3.87}, "lowest_mixture_of_other_formulas": [{"formula": "In2O3", "space_group": "Ia-3", "share_of_atoms": 0.714, "formation_energy_eV_per_atom": -1.851, "structure_is_from": "the Materials Project"}, {"formula": "MgO", "space_group": "Fm-3m", "share_of_atoms": 0.286, "formation_energy_eV_per_atom": -2.973, "structure_is_from": "the Materials Project"}], "energy_above_that_mixture_meV_per_atom": 39}, "notes_on_the_results": {"notes": ["Through its 4 O, Mg shares corners with 12 In. Through its 6 O, In shares edges with 6 In, and corners with 6 Mg.", "Another structure of this formula, one from the Materials Project in space group Imma, lies 6 meV per atom below the crystal. That structure has a formation energy of −2.139 eV per atom and 12.5 Å³ per atom, and is listed with 14 atoms in its primitive cell. On its own mesh of k-points, that structure's gap is 2.0 eV in r²SCAN.", "No moments survive from a start with parallel spins.", "The band gap is direct, at Γ."]}, "run_times": {"relaxation_and_ground_state": ["The learned potential PET-MAD, first guess at the structure, which DFT may not use (14 atoms): 13 s on 4 vCPUs (AMD EPYC).", "r²SCAN single point, 2 runs (14 atoms): 9 s (4×4×4 k-mesh, spin-polarised) and 11 s (6×6×6 k-mesh) on 4 vCPUs (AMD EPYC).", "r²SCAN relaxation (14 atoms, 4×4×4 k-mesh, 5 steps): 12 s on 4 vCPUs (AMD EPYC).", "r²SCAN single point with band energies, 2 runs (14 atoms, 4×4×4 k-mesh): 9 s (bands at 2 k-points) and 10 s (bands at 32 k-points) on 4 vCPUs (AMD EPYC).", "Together these used 4.3 vCPU-minutes."]}}